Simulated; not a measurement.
{"formula": "NaGaCl4", "space_group": "P2_12_12_1", "property": "barrier to an ion's migration", "of": {"ion": "Na", "charge": 1, "mechanism": "interstitial", "path": "the easiest"}, "method": {"name": "HSE06 in a supercell, on paths from nudged elastic bands in the learned potential PET-MAD", "program": "The DFT code, with UPET 0.3.1 and ASE 3.30 for the paths", "known_error": "In our tests on 21 barriers of charged defects in insulators, nearly all of them vacancies, HSE06 missed the measured one by 0.16 eV on average and was too low in 17, where r²SCAN missed by 0.13 eV."}, "notes": ["The barrier is the least energy, above the lowest form of one isolated interstitial, at which the hops that were found join into an endless path. The energy to make the interstitial, its binding to other defects, and zero-point motion are left out.", "The supercell has 48 atoms and repeats every 11.5 Å, with the crystal's lattice held. The interstitial is made by adding Na⁺, against a uniform background charge, so no polaron goes with it. The lattice is r²SCAN+rVV10's, and HSE06's own could give another barrier. Nothing is added to HSE06 for the dispersion forces that the ground state's method has. The potential has no notion of charge, so its own energies may be those of another charge.", "The potential's own figures, the hops' lengths and the size corrections come from structures that the learned potential PET-MAD relaxed and DFT didn't. The potential was trained on r²SCAN, and has no notion of charge.", "Each energy has its own size correction, for the strain between the defect and its periodic copies, which the potential finds in a cell of 288 atoms.", "HSE06 samples the supercell's whole zone with one special k-point.", "The search follows a limited number of forms and hops, and can miss a lower path.", "Fixed settings of the search for hops, unless a run says otherwise: BFGS relaxes the defect's forms to 0.015 eV/Å or for 150 steps, whichever comes first. Each hop is first relaxed halfway along, in up to 5 of the roomiest ways past the atoms in between. Only hops that may bear on a barrier, and a few more, get a band, by one of those ways. Another way gets one only if its middle lies below that band's top, so a lower way can be missed. A band starts with 5 to 9 images between its ends, and has springs of 1 eV/Å² and the improved tangent. FIRE moves it to 0.3 eV/Å or for 25 steps, and then, with its top image climbing and looser limits for the others, to 0.04 eV/Å or for 80 steps. A band that passes a resting place is split there. A top image that hasn't settled is then moved on its own, by BFGS. A hop is given up if its ends relax to other places, if over 0.12 eV/Å is left on its top image, or if an atom jumps over 2.2 Å between images. In a larger cell BFGS relaxes each form and saddle to 0.01 eV/Å or for 110 steps, with a saddle kept from moving along its unstable mode, or along its band if none is found. It counts as lost there if its fastest atom's distance to one of its 4 nearest neighbours changes by over 0.3 Å. Any band still running 120 minutes into the search is stopped, and so is any relaxation at 180 minutes.", "Fixed settings of the denser bands in PET-MAD: up to 12 hops that still have no saddle, and may decide the easiest path or the barrier that was asked for, get such bands from two starts, and keep the lower. Those have 7 to 35 images between their ends, whatever number the run has set, and springs of 5 eV/Å². FIRE moves them whole for up to 250 steps, and only then do their top images climb, by BFGS. They are given up 220 minutes into the search, and in this potential the search's other two limits on time are 180 minutes longer than usual.", "Fixed settings of DFT's correction of a hop: it takes up to 10 quasi-Newton steps, which start from the potential's force constants and move no atom over 0.2 Å. They end once the next is predicted to change the energy by under 0.02 eV, or 0.06 after the last that is allowed, and that change is added. A saddle whose first forces reach 0.15 eV/Å (rms) is also tested by a step off it, if any step is left. HSE06 takes its own such steps after the semilocal functional's, from that one's geometry and force constants wherever it has settled the cell.", "The remaining notes are on the crystal's structure and ground state.", "The gap of a halide in r²SCAN+rVV10 is typically 25 to 35% too narrow, by our tests."], "caution": "Some of these results are doubtful; see the notes after them.", "values": {"barrier_eV": 0.15, "path_crosses_the_crystal": "along c", "hops_calculated_in_DFT": [{"between": "form B and form A", "atoms_move_by_Å": [2.0, 0.78], "saddle_above_the_lowest_form_eV": 0.04}, {"between": "form B and form A", "atoms_move_by_Å": [3.22, 0.81], "saddle_above_the_lowest_form_eV": 0.15}], "energy_above_the_lowest_form_eV": {"form B": 0.0, "form A": 0.03}, "neighbours_of_the_ion_that_moves_farthest": {"at_the_limiting_saddle": "4 Cl at 2.52 to 2.95 Å, 2 more Cl at 3.03 to 3.62 Å and 3 Ga at 3.67 to 4.17 Å", "nearest_other_atom_there": "Cl at 3.88 Å", "nearest_Cl_there_had_they_not_moved": "1.91 to 3.16 Å"}, "size_correction_in_the_barrier_eV": 0.0, "by_the_learned_potential_alone": {"barrier_eV": 0.16, "energies_along_the_limiting_hop_without_size_correction_eV": [0.03, 0.1, 0.18, 0.18, 0.11, 0.04, 0.0], "limiting_hop_bows_by_Å": 0.2}}, "structure": {"cell": {"a": 6.125, "b": 9.675, "c": 10.06}, "sites": [["Na", "4a", 0.0594, 0.0373, 0.3684], ["Ga", "4a", 0.0339, 0.7369, 0.7128], ["Cl", "4a", 0.1371, 0.5586, 0.5966], ["Cl", "4a", 0.1722, 0.7293, 0.913], ["Cl", "4a", 0.1751, 0.9246, 0.6245], ["Cl", "4a", 0.1769, 0.7568, 0.2844]], "relaxed_in": "r²SCAN+rVV10", "starting_structure": "a calculated one from the Materials Project"}, "ground_state": {"method": "r²SCAN+rVV10", "program": "dft", "energy_above_hull_meV_per_atom": 0, "magnetic_order": "none"}, "notes_on_the_results": {"notes": ["As the potential relaxes it, without DFT, the interstitial can rest in several forms. Form A is at (0.05, 0.45, 0.38), with 5 Cl at 2.67 to 3.05 Å, 2 more Cl at 3.13 to 3.26 Å, 2 Ga at 3.69 to 4.26 Å and 1 Na at 3.37 Å. Form B, which is 0.03 eV lower, is a pair of Na atoms 5.05 Å apart, in place of one on a site of Na. Form C, which is 0.41 eV higher, is at (0.07, 0.24, 0.03), with 6 Cl at 2.59 to 2.89 Å and 2 Ga at 2.86 to 3.26 Å.", "For comparison, r²SCAN+rVV10 by the DFT code puts the limiting saddle 0.16 eV above the same form of the interstitial, with the same correction for the cell's size, where HSE06 has 0.15. r²SCAN+rVV10's forces were already small for the interstitial and the saddle, which it left as the potential had relaxed them.", "On the interstitial as the potential had relaxed it, HSE06 found forces of 0.11 eV/Å (rms), and took 1 step, which moved atoms by up to 0.05 Å. On the saddle as the potential had relaxed it, HSE06 found forces of 0.10 eV/Å (rms), and took 1 step, which moved atoms by up to 0.05 Å.", "Of 11 candidate hops, the potential has a finished band for 8. The search dropped 2 of the 11 beforehand, for lying over about 5 eV halfway or for sliding to another resting place. With no correction for the cell's size, it has the limiting hop's top at 0.18 eV. The lowest hops that this calculation left to the potential are one from form A to form C, in which 2 atoms move, but not in step, by 3.17 and 2.76 Å, with its top at 0.52 eV; one from form B to form C, in which 2 atoms move, but not in step, by 3.14 and 2.00 Å, at 0.53 eV; one from form A to form C, of 3.00 Å, at 0.53 eV. Those with no finished band include one from form A to form C, of 4.16 Å, whose roughly relaxed middle lies at 1.12 eV.", "HSE06's barrier was sought only for the easiest path. In the semilocal functional, the easiest path takes 0.16 eV, and joining hops into one network in all three directions takes 0.55 eV, by a calculation that rests partly on structures which only the potential relaxed. As the potential relaxes it, the path of the 0.55 eV hop bows 2.6 Å, so there may be other ways between its ends, which weren't followed.", "To the potential this lattice is squeezed, with a mean pressure of 0.6 GPa, which can shift its own values.", "In the supercell the potential has 0.18 eV for the saddle that limits its own easiest path, and on the same structures, with no atom moved, a second potential, PET-OMat, has 0.17 eV."]}, "run_times": {"this_property": ["HSE06 single point, 9 runs: from 41 s to 1.9 min (both of those: 49 atoms, 1 k-point, charged cell) on 16 vCPUs (Intel Xeon), summing to 9.8 min.", "r²SCAN+rVV10 single point, 5 runs: from 17 s (24 atoms, 8 k-points) to 24 s (49 atoms, 1 k-point, charged cell) on 4 vCPUs (Intel Xeon), summing to 1.9 min.", "The learned potential PET-MAD, relaxations and nudged elastic bands for an interstitial's hops, then single points of the smaller cell in PET-OMat (49 atoms, at least 8 paths, minima and saddles relaxed again with 289 atoms): 6.8 min on 16 vCPUs (Intel Xeon).", "The learned potential PET-MAD, finite-difference Hessian to precondition DFT's steps, 4 runs (49 atoms): 21 to 32 s each on 4 vCPUs, summing to 1.7 min.", "Together these used 4.7 vCPU-hours."]}}